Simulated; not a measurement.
{"formula": "AgGaSeS", "space_group": "Cc", "property": "elastic stiffness", "method": {"name": "r²SCAN, from the stresses under strains of about 1% with the atoms relaxed, at 0 K", "program": "dft", "known_error": "In our tests of r²SCAN on semiconductors and insulators without moments, the bulk modulus was typically 6% from the measured one (167 crystals), and the shear modulus 4%, mostly too high (57)."}, "notes": ["The constants are the independent ones, in Voigt's notation, with x along a and y in the plane of a and b.", "The first three moduli are a polycrystal's, as Hill's means of Reuss's and Voigt's bounds, and they give the sound speeds and the Debye temperature. The hydrostatic bulk modulus is a single crystal's, in the limit of zero pressure. The minimum conductivity is Cahill's estimate of what vibrations alone would carry in the same solid fully disordered, at high temperature, and isn't the crystal's.", "An elastically stable crystal can still have unstable vibrations.", "The remaining notes are on the crystal's structure and ground state.", "r²SCAN puts Cu's and Ag's filled d levels too high, so such a compound's gap is typically 0.6 to 1.1 eV too narrow, and can close."], "structure": {"cell": {"a": 8.315, "b": 8.338, "c": 6.71, "beta": 127.41}, "sites": [["Ag", "4a", 0, 0.1449, 0], ["Ga", "4a", 0.0147, 0.3787, 0.5024], ["Se", "4a", 0.1504, 0.1361, 0.746], ["S", "4a", 0.1206, 0.3995, 0.2571]], "relaxed_in": "r²SCAN", "starting_structure": "a calculated one from the Materials Project"}, "values": {"bulk_modulus_GPa": 60.8, "shear_modulus_GPa": 18.6, "young_modulus_GPa": 50.7, "poisson_ratio": 0.36, "elastically_stable": true, "elastic_constants_GPa": {"C11": 93.8, "C12": 39.2, "C13": 51.4, "C22": 97.0, "C23": 54.3, "C33": 70.5, "C44": 23.5, "C55": 23.6, "C66": 14.0, "C15": -6.1, "C25": 1.1, "C35": -3.6, "C46": -2.2}, "density_g_per_cm3": 5.19, "hydrostatic_bulk_modulus_GPa": 60.3, "bulk_modulus_bounds_GPa": [60.3, 61.2], "shear_modulus_bounds_GPa": [17.3, 20.0], "universal_anisotropy_index": 0.79, "bulk_over_shear_modulus": 3.26, "young_moduli_along_x_y_z_GPa": [55.8, 54.5, 28.8], "linear_compressibilities_along_x_y_z_per_TPa": [4.98, 4.04, 7.56], "longitudinal_sound_speed_km_per_s": 4.06, "transverse_sound_speed_km_per_s": 1.9, "mean_sound_speed_km_per_s": 2.13, "debye_temperature_K": 223, "minimum_lattice_thermal_conductivity_W_per_m_K": 0.54}, "ground_state": {"method": "r²SCAN", "program": "dft", "energy_above_hull_meV_per_atom": 3, "magnetic_order": "none"}, "run_times": {"this_property": ["r²SCAN relaxation in a fixed cell for the elastic constants, 9 runs (8 atoms, 5×5×5 k-mesh): from 12 s (4 steps) to 32 s (5 steps) on 16 vCPUs (AMD EPYC), summing to 3.2 min."]}}